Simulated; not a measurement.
{"formula": "K2LiInBi2", "space_group": "Ibam", "property": "band gap", "method": {"name": "HSE06, without phonons or spin–orbit coupling, but for the values that name the coupling", "program": "dft", "known_error": "In our tests on 56 compounds of Tl, Pb or Bi, HSE06 without spin–orbit coupling missed the measured gap by 0.5 eV on average, and was usually too wide."}, "notes": ["The change that spin–orbit coupling makes to the gap is from HSE06 made self-consistent with it.", "In our tests on 16 gaps under 4 eV, HSE06 with the coupling was 0.2 eV narrower than measured on average, and it can be 1 eV narrower in an ionic crystal.", "Coordinates of k are in the reciprocal axes of the conventional cell."], "caution": "Some of these results are doubtful; see the notes after them.", "structure": {"cell": {"a": 6.879, "b": 16.38, "c": 7.041}, "sites": [["K", "8j", 0.2469, 0.1695, 0], ["Li", "4a", 0, 0, 0.25], ["In", "4b", 0.5, 0, 0.25], ["Bi", "8j", 0.2468, 0.3954, 0]], "relaxed_in": "r²SCAN+rVV10", "starting_structure": "a calculated one from the Alexandria database"}, "values": {"band_gap_eV": 0.66, "gap_type": "indirect, but nearly direct", "valence_top_at": "Γ", "conduction_bottom_at": "zone-boundary point k = (0, 1, 0)", "least_direct_gap_eV": 0.69, "least_direct_gap_at": "zone-boundary point k = (0, 1, 0)", "band_gap_with_spin_orbit_eV": 0.0}, "ground_state": {"method": "r²SCAN+rVV10", "program": "dft", "energy_above_hull_meV_per_atom": 0, "band_gap_eV": 0.43, "band_gap_with_spin_orbit_eV": 0.0, "magnetic_order": "none"}, "notes_on_the_results": {"notes": ["With the coupling, any gap is under 0.05 eV.", "The remaining notes are on the crystal's structure and ground state.", "Spin–orbit coupling takes the ground state's density of states at the Fermi level from 0.00 to 0.03 per eV per atom."]}, "run_times": {"this_property": ["HSE06 single point with band energies, 3 runs (12 atoms): from 15 s (9 k-points, bands at 4 k-points) to 29 s (3×3×3 k-mesh, bands at 4 k-points) on 16 vCPUs (Intel Xeon), summing to 68 s.", "HSE06+SOC single point with band energies, 4 runs (12 atoms, 3×3×3 k-mesh): from 59 s (bands at 1 k-point) to 89 s (bands at 4 k-points) on 32 vCPUs (AMD EPYC), summing to 5.3 min.", "Together these used 3.1 vCPU-hours."]}}